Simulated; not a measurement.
{"formula": "LiBa2Ag4Al5", "space_group": "Amm2", "property": "optical response and colour of a metal", "method": {"name": "r²SCAN", "program": "dft", "known_error": "In our tests on 21 metals, its reflectance near 633 nm missed the measured one by 4 percentage points in the median, but by 19 to 28 in copper, TiN and AuAl₂, and in an earlier test by 38 in VN."}, "notes": ["The spectrum is that of independent particles, without local fields or spin–orbit coupling. The free electrons' damping isn't calculated, but taken as 0.1 eV. The transitions between bands are smeared by 0.1 eV, and their lifetimes, which would smooth peaks and dips, are left out.", "A reflectance is a flat surface's at normal incidence, and the colour is that of its mirror reflection in daylight. They and ε are means over polarisations. The film is free-standing and has that mean ε, and the sunlight is AM1.5G. The sphere is far smaller than the wavelength, and a value for a range is a mean over photon energy.", "r²SCAN puts the filled d bands of Ag too high, so any transitions from them begin too low, in a true metal by some tenths of an eV.", "The lowest plasmon is taken as the first energy at which ε₁ rises through zero with an ε₂ under 2, or under 5 if that zero is sharp. The strongest peak of energy loss can lie far higher. Over 8 eV ε₁ often grazes zero, so the plasmon can be many eV wide, and another zero could have counted. Its energy hasn't been tested against measurement."], "values": {"unscreened_plasma_energy_of_free_electrons_eV": 2.87, "least_unscreened_plasma_energy_over_polarisations_eV": 2.75, "polarisation_of_plasmon_and_onset": "none, as they are those of the mean ε", "lowest_plasmon_eV": 10.44, "interband_onset_eV": null, "reflectance_percent": {"450 nm": 56, "550 nm": 59, "633 nm": 59, "650 nm": 58}, "permittivity_at_633_nm": {"ε1": -2.5, "ε2": 25}, "interband_ε2": {"0.5 eV": 60, "0.75 eV": 41, "1 eV": 32, "1.25 eV": 25, "1.5 eV": 26, "2 eV": 25, "3 eV": 12, "5 eV": 4.6}, "plasmonic_quality_−ε1/ε2_at_633_nm": 0.1, "colour_CIELAB": {"L*": 81, "a*": 0, "b*": 3, "C*": 3}, "sunlight_absorbed_by_an_opaque_piece_percent": 41, "daylight_through_a_10_nm_film_percent": 22, "width_of_hyperbolic_range_eV": 0.0, "absorption_of_a_small_sphere_in_water_um2_per_um3": {"400 to 700 nm": 17, "700 to 1350 nm": 5.1}, "mean_interband_ε2_from_800_to_2500_nm": 34}, "structure": {"cell": {"a": 5.541, "b": 11.06, "c": 8.67}, "sites": [["Li", "2a", 0, 0, 0], ["Ba", "2a", 0, 0, 0.4062], ["Ba", "2b", 0.5, 0, 0.7476], ["Ag", "4d", 0, 0.1994, 0.8028], ["Ag", "4e", 0.5, 0.1907, 0.3497], ["Al", "2b", 0.5, 0, 0.1542], ["Al", "8f", 0.2498, 0.2049, 0.0725]], "relaxed_in": "r²SCAN", "starting_structure": "a calculated one, made by putting other elements into a structure from the Materials Project or the Crystallography Open Database and relaxing it with the learned potential PET-OMat"}, "ground_state": {"method": "r²SCAN", "program": "dft", "energy_above_hull_meV_per_atom": 3, "magnetic_order": "none"}, "notes_on_the_results": {"notes": ["The free electrons' plasma energy is 2.87 eV (2.9 along a, 3.0 along b and 2.8 along c). The mean ε₁ first rises through zero at 1.18 eV, but with an ε₂ of 27 that is too damped to count as a plasmon. The lowest zero that is sharp, or has little loss, is the plasmon at 10.44 eV.", "The mean ε₂ of the transitions between bands is already over 1 at 0.3 eV, the lowest energy that is looked at, so no onset is given. A clear window, in which it stays under 1 just above the plasmon, is looked for only where the plasmon lies under 5 eV.", "At 633 nm, depending on the polarisation, it reflects 61% along a, 58% along b and 57% along c, a contrast of 4 points.", "The absorption of a small sphere of it in water has no strong, clear peak between 0.5 and 5 eV, but rises to 115 μm² per μm³ by 5 eV. The sphere's plasmon needs ε₁ near −3.5 and a small ε₂.", "From 0.90 eV to 1.23 eV, ε₁ is negative for one polarisation and positive for another, and that is the widest of several such stretches. But to count as hyperbolic it has to be larger in size than ε₂ in both, and no such range is 0.05 eV wide. Within that stretch it comes nearest at 1.17 eV, where ε is −2.0 + 25i along a, 2.0 + 27i along b and −0.49 + 28i along c."]}, "run_times": {"this_property": ["r²SCAN single point with independent-particle optics (12 atoms, 216 k-points, 143 bands, k·p interpolation between the k-points): 91 s on 4 vCPUs (AMD EPYC)."]}}